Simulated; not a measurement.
{"formula": "Cs4SrNp3O12", "space_group": "Im-3m", "property": "effective masses", "method": {"name": "r²SCAN without spin–orbit coupling or phonons, as the bare bands' conductivity masses, averaged over each edge's carriers at 300 K", "program": "The DFT code and BoltzTraP2 26.3.1"}, "notes": ["The distance to the next band is the least at one k-point, among the states within 0.1 eV of the edge.", "The moments are held in their order, which a real crystal may have lost at 300 K. Another order, even of nearly the same energy, can halve or double a heavy mass.", "Values are capped at 50 mₑ. A heavier mass is only rough, and the interpolation's noise can make it far too light.", "In reality an actinide's 5f bands are much changed by spin–orbit coupling and by correlation, which are left out, so the figures for any edge that is made of them are only a rough guide.", "The remaining notes are on the crystal's structure and ground state.", "A partly filled 5f shell has several states in r²SCAN, and a calculation can end in one that is up to 0.1 eV per atom above the lowest, with another gap and another ranking of the magnetic orders.", "The ground state's moments on neptunium are the spins alone, without the orbital moments that spin–orbit coupling brings. The real moments on neptunium, and their order, may be quite different, or they may vanish.", "r²SCAN puts the filled 5f levels of neptunium too high and the empty ones too low, so the real gap may be much wider than r²SCAN's, as it was by 1.5 to 2 eV in our tests of three dioxides.", "With spin–orbit coupling a gap in r²SCAN is usually too narrow, so it needn't be nearer the real one than the gap without.", "r²SCAN can choose the wrong magnetic order, or give one to a crystal that really has none."], "caution": "Some of these results are doubtful; see the notes after them.", "structure": {"cell": {"a": 8.853}, "sites": [["Cs", "8c", 0.25, 0.25, 0.25], ["Sr", "2a", 0, 0, 0], ["Np", "6b", 0, 0.5, 0.5], ["O", "12d", 0.25, 0, 0.5], ["O", "12e", 0.2848, 0, 0]], "relaxed_in": "r²SCAN", "starting_structure": "a calculated one from the Alexandria database"}, "values": {"electron_mass_mₑ": 3.6, "electron_density_of_states_mass_mₑ": 6.7, "effective_density_of_conduction_states_at_300_K_per_cm3": 4.4e+20, "distance_to_the_next_conduction_band_of_its_spin_eV": 0.0, "hole_mass_mₑ": "over 50", "hole_density_of_states_mass_mₑ": 44, "effective_density_of_valence_states_at_300_K_per_cm3": 7.2e+21, "distance_to_the_next_valence_band_of_its_spin_eV": 0.0}, "ground_state": {"method": "r²SCAN", "program": "dft", "energy_above_hull_meV_per_atom": 30, "magnetic_order": "antiferromagnetic"}, "notes_on_the_results": {"notes": ["Three bands of one spin meet at the conduction bottom, to within 5 meV.", "Holes: 1500 mₑ in all directions. Their density-of-states mass, with all bands and valleys, is 43.6 mₑ. Two bands of one spin meet at the edge, to within 5 meV.", "The gap of these bands, 1.71 eV, is well under HSE06's, 3.27, so their edges may be other states than the real ones, or have other shapes.", "The magnetic cell is twice as large as the crystal's primitive cell. That folds the bands, so the next band can be the same one, brought from another wavevector.", "The remaining notes are on the crystal's structure and ground state.", "The ground state's band edges weren't searched for again with spin–orbit coupling, so its gap with that may be too wide."], "on_the_method": {"known_error": "We have no test on magnets or on bands as narrow as its electrons' and holes', whose masses depend strongly on the functional, and whose real carriers often hop as small polarons."}}, "run_times": {"this_property": ["r²SCAN single point with band energies, 8 runs (40 atoms, 54 k-points, spin-polarised): from 45 s (bands at 1 k-point) to 23 min (bands at 160 k-points) on 16 vCPUs (Intel Xeon), summing to 66 min.", "BoltzTraP2, band interpolation and Boltzmann transport (40 atoms, 34 bands, 65 irreducible k-points): 7 s on 4 vCPUs (Intel Xeon).", "Together these used 18 vCPU-hours."]}}